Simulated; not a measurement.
{"formula": "Sr3La3Zn2RuO12", "space_group": "Cm", "property": "effective masses", "method": {"name": "r²SCAN without spin–orbit coupling or phonons, as the bare bands' conductivity masses, averaged over each edge's carriers at 300 K", "program": "The DFT code and BoltzTraP2 26.3.1", "known_error": "We have no test on magnets or on bands as narrow as its electrons', whose masses depend strongly on the functional, and whose real carriers often hop as small polarons."}, "notes": ["A carrier's mass is the harmonic mean over directions.", "The distance to the next band is the least at one k-point, among the states within 0.1 eV of the edge.", "The masses are averaged over magnetic domains.", "The moments are held in their order, which a real crystal may have lost at 300 K. Another order, even of nearly the same energy, can halve or double a heavy mass.", "Values are capped at 50 mₑ. A heavier mass is only rough, and the interpolation's noise can make it far too light.", "The remaining notes are on the crystal's structure and ground state.", "r²SCAN can choose the wrong magnetic order, or give one to a crystal that really has none."], "caution": "Some of these results are doubtful; see the notes after them.", "values": {"electron_mass_mₑ": 12, "electron_masses_by_direction_mₑ": {"at 2° from a": 5.7, "at 2° from the normal to the ab plane": 25, "along b": 26}, "electron_density_of_states_mass_mₑ": 8.1, "effective_density_of_conduction_states_at_300_K_per_cm3": 5.8e+20, "distance_to_the_next_conduction_band_of_its_spin_eV": 0.02, "hole_mass_mₑ": 0.82, "hole_masses_by_direction_mₑ": {"along b": 0.48, "normal to the ab plane": 0.63, "along a": "over 50"}, "hole_density_of_states_mass_mₑ": 1.9, "effective_density_of_valence_states_at_300_K_per_cm3": 6.4e+19, "distance_to_the_next_valence_band_of_its_spin_eV": 0.4}, "structure": {"cell": {"a": 12.683, "b": 5.532, "c": 10.441, "beta": 127.2}, "sites": [["Sr", "2a", 0, 0, 0], ["Sr", "2a", 0.0498, 0, 0.6666], ["Sr", "2a", 0.3349, 0, 0.6617], ["La", "2a", 0.3743, 0, 0.3084], ["La", "2a", 0.6559, 0, 0.3139], ["La", "2a", 0.7253, 0, 0.0074], ["Zn", "2a", 0.0347, 0, 0.3291], ["Zn", "2a", 0.3624, 0, 0.9933], ["Ru", "2a", 0.6886, 0, 0.6606], ["O", "2a", 0.1939, 0, 0.0086], ["O", "2a", 0.2089, 0, 0.3421], ["O", "2a", 0.5385, 0, 0.6763], ["O", "2a", 0.541, 0, 0.0023], ["O", "2a", 0.8298, 0, 0.3047], ["O", "2a", 0.8376, 0, 0.6429], ["O", "4b", 0.0975, 0.257, 0.4953], ["O", "4b", 0.2731, 0.2547, 0.8226], ["O", "4b", 0.4434, 0.2484, 0.1646]], "relaxed_in": "r²SCAN", "starting_structure": "a calculated one from the Materials Project"}, "ground_state": {"method": "r²SCAN", "program": "dft", "energy_above_hull_meV_per_atom": 18, "magnetic_order": "antiferromagnetic"}, "notes_on_the_results": {"notes": ["Holes: 0.48 mₑ along b, 0.63 normal to the ab plane and 120 along a, with a harmonic mean of 0.82. Their density-of-states mass, with all bands and valleys, is 1.87 mₑ. At the edge's own wavevector, the next band of its spin lies 0.62 eV lower. Among the states within 0.1 eV of the edge, that vertical distance falls to about 0.40 eV.", "The gap of these bands, 0.79 eV, is well under HSE06's, 1.91, so their edges may be other states than the real ones, or have other shapes.", "The magnetic cell is twice as large as the crystal's primitive cell. That folds the bands, so the next band can be the same one, brought from another wavevector.", "The remaining notes are on the crystal's structure and ground state.", "Without a U, the gap in r²SCAN of a compound with moments on an open d shell can be several times too narrow.", "The ground state leaves out spin–orbit coupling, which is strong on Ru, and can change or remove the moments, and with them the order and any gap."]}, "run_times": {"this_property": ["r²SCAN single point with band energies, 6 runs (42 atoms, 96 k-points, spin-polarised): from 3.5 min (bands at 52 k-points) to 9.5 min (bands at 297 k-points) on 16 vCPUs (AMD EPYC), summing to 43 min.", "BoltzTraP2, band interpolation and Boltzmann transport (42 atoms, 10 bands, 764 irreducible k-points): 25 s on 4 vCPUs (Intel Xeon).", "Together these used 12 vCPU-hours."]}}